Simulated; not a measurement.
{"pair": "H–Sn", "atomic_numbers": [1, 50], "series": ["Short-range repulsion between H and another atom", "Short-range repulsion between Sn and another atom"], "about": "The energy of two neutral atoms as they're pushed together, over that of the separate atoms in the same method. It sets how an ion scatters and slows in plasma etching, sputtering and implantation. Each value is that of the lowest electronic state found with the nuclei at rest. A real collision can be too fast to stay in that state, and can eject electrons, and in a solid the neighbours change the last few eV.", "method": "All-electron calculations in PySCF, spin-unrestricted, with scalar relativity (spin-free X2C), Gaussian nuclei, density fitting and no spin–orbit coupling. The basis is Dyall's uncontracted all-electron triple-zeta one, to which we added even-tempered diffuse functions, and d and f functions in its gaps. It has no counterpoise correction. Of the functionals, r²SCAN is the main one, and only ωB97M-V has a term for dispersion.", "search": "At each distance r²SCAN searched the spins and the numbers of filled σ, π, δ and φ orbitals, in the like double-zeta basis, with real orbitals and the symmetry C2v. It moved one electron at a time, tried the neighbouring distances' configurations and orbitals, and tried opposite spins on the two atoms. The other methods ranked up to twelve of its configurations within 2 eV of its lowest, in that basis. Its own lowest few and each of theirs were then run in the triple-zeta basis, where each method gives its lowest. They all start from r²SCAN's orbitals, so they can miss a state that it puts higher or lacks, as where Hartree–Fock would part the two spins further, or slide into another of the same symmetry. No solution's stability was tested, so one may be a saddle point, and too high. For each free atom, up to eight within 2 eV were run in every method. A d-block atom was also run from every high-spin filling of its s and d orbitals, and of their hybrids. Under about 100 eV, Hartree–Fock then made a like search of its own for the pair, and gives the lower of its two results. MP2 and CCSD(T) weren't run on that search's states.", "correlated_methods": "CCSD(T) is unrestricted MP2 in the triple-zeta basis, plus the difference between CCSD(T) and MP2 in the double-zeta one, without its highest empty orbitals. For the pair it's the lowest over the configurations that are lowest in r²SCAN, ωB97M-V or MP2. A run with an amplitude over 0.6 has broken down, and isn't counted, for the pair or for an atom. CCSD(T) also needs the same Hartree–Fock determinant in both bases. So under 100 eV it isn't given where a jump in the difference between their MP2 correlation energies suggests otherwise, as at about 0.2% of points. MP2 and CCSD(T) correlate the outer 23 of the 51 electrons, and are given only at distances where a gap still lies between those and the rest. In MP2 tests of four heavy pairs that freeze shallow shells, that raised the repulsion by up to 4% at 20 to 110 eV, and by up to 16% at a few eV.", "formulas": "ZBL, Kr–C and Molière aren't calculations of this pair. They're the general screened Coulomb formulas that simulators of sputtering and implantation use, with the last two on Firsov's screening length, as in SDTrimSP's manual (Mutzke et al., report IPP 2019-02).", "numerical_checks": "A sample of 89 pairs was searched again, about twice as widely. Atoms with open d shells are the hardest to search, and there is one such atom in 39 of those pairs, and two in 14. Of the sample's 1845 distances, the second search was over 0.05 eV lower at 5 (at worst by 0.08 eV, for Mg–La at 2.2 Å, or 4% of its energy of 2.11 eV), and the first at 4 (at worst by 0.12 eV, for Br–Zr at 2 Å, or 7.1% of its energy of -1.67 eV). At 24 test geometries of 12 pairs, a much finer grid, exact integrals on the same density, and dropping fewer nearly dependent functions each moved r²SCAN's repulsion by at most 0.004 eV, and at most 0.7%.", "lab_check": "This sort of pair hasn't been checked against measurements, which we have only for pairs of noble gases. Pairs of noble gases missed our check against 26 curves of 14 pairs, which were fitted to the scattering of fast beams between 1954 and 1974, and mostly come from one review (Leonas, Sov. Phys. Usp. 15, 266 (1973)). At the middles of those curves, from 0.4 to 78 eV, r²SCAN's closest approach is off by a mean 5.4% (the mark was 5%, the signed mean is +3.7% and the worst 13%), CCSD(T)'s by 5.4% and the ZBL formula's by 9.7%. In its changes between pairs, of a mean 0.61 Å, r²SCAN is off by 21% (the mark was a third), with the right sign in 219 of the 222 over 0.1 Å.", "free_atoms_in_r²SCAN": {"H": {"spin": 1, "highest_filled_level_eV": -8.03}, "Sn": {"spin": 2, "highest_filled_level_eV": -4.41}}, "energies_eV": [{"distance_Å": 0.05, "r²SCAN": 9349.9, "LDA": 9350.1, "PBE0": 9349.8, "ωB97M-V": 9350.0, "Hartree–Fock": 9350.6, "MP2": 9349.9, "CCSD(T)": 9350.0, "ZBL": 9842.0, "Kr–C": 9748.8, "Molière": 9270.9}, {"distance_Å": 0.07, "r²SCAN": 5837.4, "LDA": 5837.1, "PBE0": 5837.2, "ωB97M-V": 5837.4, "Hartree–Fock": 5838.1, "MP2": 5837.3, "CCSD(T)": 5837.4, "ZBL": 6181.5, "Kr–C": 6073.4, "Molière": 5783.4}, {"distance_Å": 0.1, "r²SCAN": 3391.3, "LDA": 3390.9, "PBE0": 3391.1, "ωB97M-V": 3391.3, "Hartree–Fock": 3391.8, "MP2": 3391.0, "CCSD(T)": 3391.1, "ZBL": 3627.2, "Kr–C": 3521.9, "Molière": 3364.6}, {"distance_Å": 0.125, "r²SCAN": 2343.4, "LDA": 2343.3, "PBE0": 2343.3, "ωB97M-V": 2343.5, "Hartree–Fock": 2344.1, "MP2": 2343.1, "CCSD(T)": 2343.2, "ZBL": 2532.9, "Kr–C": 2440.0, "Molière": 2335.3}, {"distance_Å": 0.15, "r²SCAN": 1706.6, "LDA": 1706.5, "PBE0": 1706.6, "ωB97M-V": 1706.7, "Hartree–Fock": 1707.3, "MP2": 1706.3, "CCSD(T)": 1706.4, "ZBL": 1856.2, "Kr–C": 1778.0, "Molière": 1704.3}, {"distance_Å": 0.2, "r²SCAN": 1014.8, "LDA": 1014.3, "PBE0": 1014.8, "ωB97M-V": 1014.9, "Hartree–Fock": 1015.7, "MP2": 1014.7, "CCSD(T)": 1014.7, "ZBL": 1094.1, "Kr–C": 1042.5, "Molière": 1004.7}, {"distance_Å": 0.25, "r²SCAN": 660.8, "LDA": 660.1, "PBE0": 660.7, "ωB97M-V": 660.9, "Hartree–Fock": 661.9, "MP2": 660.8, "CCSD(T)": 660.8, "ZBL": 698.9, "Kr–C": 666.2, "Molière": 649.8}, {"distance_Å": 0.3, "r²SCAN": 447.8, "LDA": 447.2, "PBE0": 447.8, "ωB97M-V": 447.9, "Hartree–Fock": 448.9, "MP2": 447.8, "CCSD(T)": 447.8, "ZBL": 470.9, "Kr–C": 450.1, "Molière": 447.7}, {"distance_Å": 0.35, "r²SCAN": 310.1, "LDA": 309.7, "PBE0": 310.2, "ωB97M-V": 310.2, "Hartree–Fock": 311.1, "MP2": 310.1, "CCSD(T)": 310.1, "ZBL": 329.9, "Kr–C": 316.2, "Molière": 322.9}, {"distance_Å": 0.4, "r²SCAN": 219.1, "LDA": 218.8, "PBE0": 219.1, "ωB97M-V": 219.2, "Hartree–Fock": 219.9, "MP2": 219.0, "CCSD(T)": 219.0, "ZBL": 238.2, "Kr–C": 228.8, "Molière": 240.8}, {"distance_Å": 0.45, "r²SCAN": 158.1, "LDA": 157.8, "PBE0": 158.2, "ωB97M-V": 158.2, "Hartree–Fock": 158.9, "MP2": 157.9, "CCSD(T)": 157.9, "ZBL": 176.3, "Kr–C": 169.4, "Molière": 184.2}, {"distance_Å": 0.5, "r²SCAN": 116.6, "LDA": 116.3, "PBE0": 116.7, "ωB97M-V": 116.7, "Hartree–Fock": 117.3, "MP2": 116.4, "CCSD(T)": 116.4, "ZBL": 133.1, "Kr–C": 127.8, "Molière": 143.6}, {"distance_Å": 0.6, "r²SCAN": 67.18, "LDA": 66.88, "PBE0": 67.34, "ωB97M-V": 67.38, "Hartree–Fock": 68.06, "MP2": 67.03, "CCSD(T)": 67.1, "ZBL": 79.69, "Kr–C": 76.08, "Molière": 90.87}, {"distance_Å": 0.7, "r²SCAN": 40.97, "LDA": 40.6, "PBE0": 41.16, "ωB97M-V": 41.2, "Hartree–Fock": 41.94, "MP2": 40.87, "CCSD(T)": 40.95, "ZBL": 50.17, "Kr–C": 47.53, "Molière": 59.71}, {"distance_Å": 0.8, "r²SCAN": 25.58, "LDA": 24.96, "PBE0": 25.74, "ωB97M-V": 25.6, "Hartree–Fock": 26.56, "MP2": 25.56, "CCSD(T)": 25.53, "ZBL": 32.81, "Kr–C": 30.82, "Molière": 40.23}, {"distance_Å": 0.9, "r²SCAN": 15.62, "LDA": 14.96, "PBE0": 15.7, "ωB97M-V": 15.56, "Hartree–Fock": 16.79, "MP2": 15.56, "CCSD(T)": 15.5, "ZBL": 22.09, "Kr–C": 20.58, "Molière": 27.59}, {"distance_Å": 1.0, "r²SCAN": 9.003, "LDA": 8.416, "PBE0": 9.089, "ωB97M-V": 8.942, "Hartree–Fock": 10.27, "MP2": 8.98, "CCSD(T)": 8.896, "ZBL": 15.23, "Kr–C": 14.07, "Molière": 19.17}, {"distance_Å": 1.1, "r²SCAN": 4.618, "LDA": 4.097, "PBE0": 4.704, "ωB97M-V": 4.556, "Hartree–Fock": 5.778, "MP2": 4.634, "CCSD(T)": 4.518, "ZBL": 10.7, "Kr–C": 9.8, "Molière": 13.47}, {"distance_Å": 1.2, "r²SCAN": 1.728, "LDA": 1.258, "PBE0": 1.812, "ωB97M-V": 1.664, "Hartree–Fock": 2.8, "MP2": 1.783, "CCSD(T)": 1.637, "ZBL": 7.64, "Kr–C": 6.93, "Molière": 9.539}, {"distance_Å": 1.3, "r²SCAN": -0.151, "LDA": -0.585, "PBE0": -0.07, "ωB97M-V": -0.212, "Hartree–Fock": 0.857, "MP2": -0.056, "CCSD(T)": -0.227, "ZBL": 5.533, "Kr–C": 4.961, "Molière": 6.805}, {"distance_Å": 1.4, "r²SCAN": -1.341, "LDA": -1.751, "PBE0": -1.262, "ωB97M-V": -1.397, "Hartree–Fock": -0.375, "MP2": -1.208, "CCSD(T)": -1.4, "ZBL": 4.057, "Kr–C": 3.587, "Molière": 4.884}], "closest_approach": {"about": "The turning point of a head-on collision with that energy in the centre-of-mass frame, by interpolating each method's energies.", "values": [{"energy_eV": 1, "distance_Å": {"r²SCAN": 1.234, "LDA": 1.212, "PBE0": 1.238, "ωB97M-V": 1.231, "Hartree–Fock": 1.291, "MP2": 1.237, "CCSD(T)": 1.229, "ZBL": 1.902, "Kr–C": 1.816, "Molière": 1.897}, "formulas'_errors_in_%_of_r²SCAN's_distance": {"ZBL": 54.1, "Kr–C": 47.2, "Molière": 53.8}, "of_the_methods_but_Hartree–Fock": {"spread_in_%_of_r²SCAN's_distance": 2.1, "against_ZBL": "all stop the atoms closer together"}}, {"energy_eV": 3, "distance_Å": {"r²SCAN": 1.151, "LDA": 1.134, "PBE0": 1.154, "ωB97M-V": 1.149, "Hartree–Fock": 1.192, "MP2": 1.152, "CCSD(T)": 1.147, "ZBL": 1.501, "Kr–C": 1.456, "Molière": 1.55}, "formulas'_errors_in_%_of_r²SCAN's_distance": {"ZBL": 30.4, "Kr–C": 26.5, "Molière": 34.7}, "of_the_methods_but_Hartree–Fock": {"spread_in_%_of_r²SCAN's_distance": 1.7, "against_ZBL": "all stop the atoms closer together"}}, {"energy_eV": 10, "distance_Å": {"r²SCAN": 0.982, "LDA": 0.972, "PBE0": 0.984, "ωB97M-V": 0.981, "Hartree–Fock": 1.005, "MP2": 0.982, "CCSD(T)": 0.98, "ZBL": 1.12, "Kr–C": 1.094, "Molière": 1.186}, "formulas'_errors_in_%_of_r²SCAN's_distance": {"ZBL": 14.0, "Kr–C": 11.4, "Molière": 20.8}, "of_the_methods_but_Hartree–Fock": {"spread_in_%_of_r²SCAN's_distance": 1.2, "against_ZBL": "all stop the atoms closer together"}}, {"energy_eV": 30, "distance_Å": {"r²SCAN": 0.766, "LDA": 0.762, "PBE0": 0.768, "ωB97M-V": 0.767, "Hartree–Fock": 0.773, "MP2": 0.766, "CCSD(T)": 0.766, "ZBL": 0.822, "Kr–C": 0.806, "Molière": 0.877}, "formulas'_errors_in_%_of_r²SCAN's_distance": {"ZBL": 7.3, "Kr–C": 5.2, "Molière": 14.5}, "of_the_methods_but_Hartree–Fock": {"spread_in_%_of_r²SCAN's_distance": 0.7, "against_ZBL": "all stop the atoms closer together"}}, {"energy_eV": 100, "distance_Å": {"r²SCAN": 0.527, "LDA": 0.526, "PBE0": 0.527, "ωB97M-V": 0.527, "Hartree–Fock": 0.528, "MP2": 0.526, "CCSD(T)": 0.526, "ZBL": 0.554, "Kr–C": 0.546, "Molière": 0.578}, "formulas'_errors_in_%_of_r²SCAN's_distance": {"ZBL": 5.3, "Kr–C": 3.7, "Molière": 9.8}, "of_the_methods_but_Hartree–Fock": {"spread_in_%_of_r²SCAN's_distance": 0.1, "against_ZBL": "all stop the atoms closer together"}}, {"energy_eV": 300, "distance_Å": {"r²SCAN": 0.3547, "LDA": 0.3545, "PBE0": 0.3547, "ωB97M-V": 0.3547, "Hartree–Fock": 0.3551, "MP2": 0.3546, "CCSD(T)": 0.3546, "ZBL": 0.3642, "Kr–C": 0.3579, "Molière": 0.3621}, "formulas'_errors_in_%_of_r²SCAN's_distance": {"ZBL": 2.7, "Kr–C": 0.9, "Molière": 2.1}, "of_the_methods_but_Hartree–Fock": {"spread_in_%_of_r²SCAN's_distance": 0.1, "against_ZBL": "all stop the atoms closer together"}}, {"energy_eV": 1000, "distance_Å": {"r²SCAN": 0.2016, "LDA": 0.2015, "PBE0": 0.2016, "ωB97M-V": 0.2016, "Hartree–Fock": 0.2017, "MP2": 0.2016, "CCSD(T)": 0.2016, "ZBL": 0.2095, "Kr–C": 0.2043, "Molière": 0.2005}, "formulas'_errors_in_%_of_r²SCAN's_distance": {"ZBL": 3.9, "Kr–C": 1.4, "Molière": -0.5}, "of_the_methods_but_Hartree–Fock": {"spread_in_%_of_r²SCAN's_distance": 0.0, "against_ZBL": "all stop the atoms closer together"}}, {"energy_eV": 3000, "distance_Å": {"r²SCAN": 0.1079, "LDA": 0.1079, "PBE0": 0.1079, "ωB97M-V": 0.1079, "Hartree–Fock": 0.1079, "MP2": 0.1079, "CCSD(T)": 0.1079, "ZBL": 0.1127, "Kr–C": 0.1104, "Molière": 0.1074}, "formulas'_errors_in_%_of_r²SCAN's_distance": {"ZBL": 4.5, "Kr–C": 2.4, "Molière": -0.4}, "of_the_methods_but_Hartree–Fock": {"spread_in_%_of_r²SCAN's_distance": 0.0, "against_ZBL": "all stop the atoms closer together"}}]}, "momentum_transfer_cross_section": {"about": "The classical scattering integral of 1 − cos θ over the impact area, at that energy in the centre-of-mass frame, by our own quadrature. A calculated curve counts only where it's positive, so the pair's attraction is left out. The nuclear stopping is the energy that the moving atom loses to one at rest, integrated over the impact area, and so is that area times half its loss in a head-on collision. It's for the elements' mean masses, and leaves out electronic stopping.", "values": [{"energy_eV": 100, "area_Å²": {"r²SCAN": 1.14, "LDA": 1.14, "PBE0": 1.14, "ωB97M-V": 1.14, "Hartree–Fock": 1.15, "MP2": 1.14, "CCSD(T)": 1.14, "ZBL": 1.26, "Kr–C": 1.22, "Molière": 1.42}, "formulas'_errors_in_%_of_r²SCAN's_area": {"ZBL": 10.6, "Kr–C": 7.1, "Molière": 24.0}, "nuclear_stopping": {"H on Sn": {"energy_in_the_laboratory_eV": 101, "eV_Å²": {"r²SCAN": 1.92, "ZBL": 2.13}}, "Sn on H": {"energy_in_the_laboratory_eV": 11877, "eV_Å²": {"r²SCAN": 227.0, "ZBL": 251.0}}}}, {"energy_eV": 300, "area_Å²": {"r²SCAN": 0.539, "LDA": 0.538, "PBE0": 0.539, "ωB97M-V": 0.539, "Hartree–Fock": 0.54, "MP2": 0.538, "CCSD(T)": 0.539, "ZBL": 0.578, "Kr–C": 0.56, "Molière": 0.602}, "formulas'_errors_in_%_of_r²SCAN's_area": {"ZBL": 7.2, "Kr–C": 3.9, "Molière": 11.7}, "nuclear_stopping": {"H on Sn": {"energy_in_the_laboratory_eV": 303, "eV_Å²": {"r²SCAN": 2.72, "ZBL": 2.92}}, "Sn on H": {"energy_in_the_laboratory_eV": 35630, "eV_Å²": {"r²SCAN": 321.0, "ZBL": 344.0}}}}, {"energy_eV": 1000, "area_Å²": {"r²SCAN": 0.2, "LDA": 0.199, "PBE0": 0.2, "ωB97M-V": 0.2, "Hartree–Fock": 0.2, "MP2": 0.2, "CCSD(T)": 0.2, "ZBL": 0.21, "Kr–C": 0.202, "Molière": 0.2}, "formulas'_errors_in_%_of_r²SCAN's_area": {"ZBL": 5.4, "Kr–C": 1.1, "Molière": 0.2}, "nuclear_stopping": {"H on Sn": {"energy_in_the_laboratory_eV": 1008, "eV_Å²": {"r²SCAN": 3.36, "ZBL": 3.54}}, "Sn on H": {"energy_in_the_laboratory_eV": 118768, "eV_Å²": {"r²SCAN": 396.0, "ZBL": 417.0}}}}, {"energy_eV": 3000, "area_Å²": {"r²SCAN": 0.064, "LDA": 0.064, "PBE0": 0.064, "ωB97M-V": 0.064, "Hartree–Fock": 0.0641, "MP2": 0.064, "CCSD(T)": 0.064, "ZBL": 0.0695, "Kr–C": 0.0663, "Molière": 0.0636}, "formulas'_errors_in_%_of_r²SCAN's_area": {"ZBL": 8.6, "Kr–C": 3.6, "Molière": -0.7}, "nuclear_stopping": {"H on Sn": {"energy_in_the_laboratory_eV": 3025, "eV_Å²": {"r²SCAN": 3.23, "ZBL": 3.51}}, "Sn on H": {"energy_in_the_laboratory_eV": 356304, "eV_Å²": {"r²SCAN": 381.0, "ZBL": 414.0}}}}]}, "electronic_states": {"about": "In r²SCAN. The screening is the energy as a share of the bare nuclei's repulsion. The spin is the excess of electrons with one spin over those with the other, or 2S. Where S² is well over S(S + 1), the determinant mixes several spin states, and its spin needn't be the true ground state's. Other methods' spins are given where their lowest configuration's differs. A dipole is positive if the second atom's end is. The next configuration's energy is over the lowest's, and is given only where one that was run lies within 1 eV. It has to differ in its numbers of σ, π, δ or φ electrons, or of doubly filled orbitals.", "values": [{"distance_Å": 0.05, "screening": 0.649, "electrons": "21 σ, 22 π, 8 δ", "spin": 3, "S²": 3.75, "highest_filled_level_eV": -5.77, "dipole_D": -0.02, "starts_tried": 10}, {"distance_Å": 0.07, "screening": 0.568, "electrons": "21 σ, 22 π, 8 δ", "spin": 3, "S²": 3.75, "highest_filled_level_eV": -5.75, "dipole_D": 0.03, "starts_tried": 11}, {"distance_Å": 0.1, "screening": 0.471, "electrons": "21 σ, 22 π, 8 δ", "spin": 3, "S²": 3.75, "highest_filled_level_eV": -5.72, "dipole_D": 0.06, "starts_tried": 11}, {"distance_Å": 0.125, "screening": 0.407, "electrons": "21 σ, 22 π, 8 δ", "spin": 3, "S²": 3.75, "highest_filled_level_eV": -5.71, "dipole_D": 0.07, "starts_tried": 11}, {"distance_Å": 0.15, "screening": 0.356, "electrons": "21 σ, 22 π, 8 δ", "spin": 3, "S²": 3.75, "highest_filled_level_eV": -5.7, "dipole_D": 0.06, "starts_tried": 11}, {"distance_Å": 0.2, "screening": 0.282, "electrons": "21 σ, 22 π, 8 δ", "spin": 3, "S²": 3.75, "highest_filled_level_eV": -5.69, "dipole_D": 0.07, "starts_tried": 11}, {"distance_Å": 0.25, "screening": 0.229, "electrons": "21 σ, 22 π, 8 δ", "spin": 3, "S²": 3.75, "highest_filled_level_eV": -5.64, "dipole_D": 0.09, "starts_tried": 11}, {"distance_Å": 0.3, "screening": 0.187, "electrons": "21 σ, 22 π, 8 δ", "spin": 3, "S²": 3.75, "highest_filled_level_eV": -5.58, "dipole_D": 0.1, "starts_tried": 11}, {"distance_Å": 0.35, "screening": 0.151, "electrons": "21 σ, 22 π, 8 δ", "spin": 3, "S²": 3.75, "highest_filled_level_eV": -5.55, "dipole_D": 0.1, "next_configuration_eV": 0.92, "starts_tried": 11}, {"distance_Å": 0.4, "screening": 0.122, "electrons": "21 σ, 22 π, 8 δ", "spin": 3, "S²": 3.75, "highest_filled_level_eV": -5.54, "dipole_D": 0.09, "next_configuration_eV": 0.9, "starts_tried": 11}, {"distance_Å": 0.45, "screening": 0.0988, "electrons": "21 σ, 22 π, 8 δ", "spin": 3, "S²": 3.75, "highest_filled_level_eV": -5.53, "dipole_D": 0.05, "next_configuration_eV": 0.9, "starts_tried": 11}, {"distance_Å": 0.5, "screening": 0.081, "electrons": "21 σ, 22 π, 8 δ", "spin": 3, "S²": 3.75, "highest_filled_level_eV": -5.51, "dipole_D": 0.01, "next_configuration_eV": 0.88, "starts_tried": 11}, {"distance_Å": 0.6, "screening": 0.056, "electrons": "21 σ, 22 π, 8 δ", "spin": 3, "S²": 3.75, "highest_filled_level_eV": -5.42, "dipole_D": -0.11, "next_configuration_eV": 0.74, "starts_tried": 10}, {"distance_Å": 0.7, "screening": 0.0398, "electrons": "21 σ, 22 π, 8 δ", "spin": 3, "S²": 3.75, "highest_filled_level_eV": -5.3, "dipole_D": -0.22, "next_configuration_eV": 0.45, "starts_tried": 10}, {"distance_Å": 0.8, "screening": 0.0284, "electrons": "21 σ, 22 π, 8 δ", "spin": 3, "S²": 3.75, "highest_filled_level_eV": -5.16, "dipole_D": -0.27, "spin_in_other_methods": {"LDA": 1, "PBE0": 1, "ωB97M-V": 1, "CCSD(T)": 1}, "next_configuration_eV": 0.09, "starts_tried": 10}, {"distance_Å": 0.9, "screening": 0.0195, "electrons": "22 σ, 21 π, 8 δ", "spin": 1, "S²": 0.76, "highest_filled_level_eV": -4.69, "dipole_D": -1.63, "spin_in_other_methods": {"Hartree–Fock": 3}, "next_configuration_eV": 0.28, "starts_tried": 9}, {"distance_Å": 1.0, "screening": 0.0125, "electrons": "22 σ, 21 π, 8 δ", "spin": 1, "S²": 0.76, "highest_filled_level_eV": -4.56, "dipole_D": -1.57, "next_configuration_eV": 0.6, "starts_tried": 9}, {"distance_Å": 1.1, "screening": 0.00706, "electrons": "22 σ, 21 π, 8 δ", "spin": 1, "S²": 0.76, "highest_filled_level_eV": -4.47, "dipole_D": -1.42, "next_configuration_eV": 0.88, "starts_tried": 9}, {"distance_Å": 1.2, "screening": 0.00288, "electrons": "22 σ, 21 π, 8 δ", "spin": 1, "S²": 0.76, "highest_filled_level_eV": -4.41, "dipole_D": -1.2, "starts_tried": 9}, {"distance_Å": 1.3, "screening": -0.000272, "electrons": "22 σ, 21 π, 8 δ", "spin": 1, "S²": 0.76, "highest_filled_level_eV": -4.37, "dipole_D": -0.94, "starts_tried": 9}, {"distance_Å": 1.4, "screening": -0.00261, "electrons": "22 σ, 21 π, 8 δ", "spin": 1, "S²": 0.76, "highest_filled_level_eV": -4.35, "dipole_D": -0.67, "starts_tried": 9}]}, "convergence_with_the_basis": [{"distance_Å": 0.1, "r²SCAN_eV": {"double_zeta": 3392.7, "triple_zeta": 3391.3, "quadruple_zeta": 3391.0}, "triple_over_quadruple_in_%": 0.0}, {"distance_Å": 0.35, "r²SCAN_eV": {"double_zeta": 310.5, "triple_zeta": 310.1, "quadruple_zeta": 309.9}, "triple_over_quadruple_in_%": 0.1}, {"distance_Å": 0.8, "r²SCAN_eV": {"double_zeta": 25.82, "triple_zeta": 25.58, "quadruple_zeta": 25.5}, "triple_over_quadruple_in_%": 0.3}, {"distance_Å": 1.1, "r²SCAN_eV": {"double_zeta": 4.694, "triple_zeta": 4.618, "quadruple_zeta": 4.603}, "triple_over_quadruple_in_%": 0.3}], "against_VASP": {"about": "How close VASP's PAW files can come. These are other runs than those above: r²SCAN without spin and with Fermi smearing of 0.3 eV, for the pair and its atoms, so that both codes treat spin and occupations alike. The values are free energies. VASP had its PBE-made files, a cubic box of 11 Å and the stated cutoff. Its error is against PySCF with all electrons, and includes those of its frozen cores, its overlapping spheres, its cutoff and its box, and that of PySCF's basis. The box's reached 3.5% in tests with Cs, at 3 eV. VASP's error is given as a percentage only where the all-electron repulsion is over 3 eV. A null is a run that didn't converge or finish, as VASP's may not where its spheres overlap far.", "values": [{"distance_Å": 0.4, "all_electrons_eV": 218.8, "VASP_eV": {"H and Sn at 400 eV": 88.57, "H and Sn_d at 400 eV": 200.1, "H_h_GW and Sn_sv_GW at 900 eV": 252.2}, "error_in_%": {"H and Sn at 400 eV": -59.5, "H and Sn_d at 400 eV": -8.6, "H_h_GW and Sn_sv_GW at 900 eV": 15.3}}, {"distance_Å": 0.45, "all_electrons_eV": 157.8, "VASP_eV": {"H and Sn at 400 eV": 72.54, "H and Sn_d at 400 eV": 154.6, "H_h_GW and Sn_sv_GW at 900 eV": 186.2}, "error_in_%": {"H and Sn at 400 eV": -54.0, "H and Sn_d at 400 eV": -2.0, "H_h_GW and Sn_sv_GW at 900 eV": 18.0}}, {"distance_Å": 0.5, "all_electrons_eV": 116.3, "VASP_eV": {"H and Sn at 400 eV": 59.76, "H and Sn_d at 400 eV": 120.0, "H_h_GW and Sn_sv_GW at 900 eV": 138.2}, "error_in_%": {"H and Sn at 400 eV": -48.6, "H and Sn_d at 400 eV": 3.2, "H_h_GW and Sn_sv_GW at 900 eV": 18.9}}, {"distance_Å": 0.6, "all_electrons_eV": 66.8, "VASP_eV": {"H and Sn at 400 eV": 40.81, "H and Sn_d at 400 eV": 72.65, "H_h_GW and Sn_sv_GW at 900 eV": 77.31}, "error_in_%": {"H and Sn at 400 eV": -38.9, "H and Sn_d at 400 eV": 8.8, "H_h_GW and Sn_sv_GW at 900 eV": 15.7}}, {"distance_Å": 0.7, "all_electrons_eV": 40.38, "VASP_eV": {"H and Sn at 400 eV": 27.66, "H and Sn_d at 400 eV": 43.56, "H_h_GW and Sn_sv_GW at 900 eV": 44.24}, "error_in_%": {"H and Sn at 400 eV": -31.5, "H and Sn_d at 400 eV": 7.9, "H_h_GW and Sn_sv_GW at 900 eV": 9.6}}, {"distance_Å": 0.8, "all_electrons_eV": 24.67, "VASP_eV": {"H and Sn at 400 eV": 18.23, "H and Sn_d at 400 eV": 25.56, "H_h_GW and Sn_sv_GW at 900 eV": 25.73}, "error_in_%": {"H and Sn at 400 eV": -26.1, "H and Sn_d at 400 eV": 3.6, "H_h_GW and Sn_sv_GW at 900 eV": 4.3}}, {"distance_Å": 0.9, "all_electrons_eV": 14.65, "VASP_eV": {"H and Sn at 400 eV": 11.39, "H and Sn_d at 400 eV": 14.48, "H_h_GW and Sn_sv_GW at 900 eV": 14.81}, "error_in_%": {"H and Sn at 400 eV": -22.3, "H and Sn_d at 400 eV": -1.1, "H_h_GW and Sn_sv_GW at 900 eV": 1.1}}, {"distance_Å": 1.0, "all_electrons_eV": 8.037, "VASP_eV": {"H and Sn at 400 eV": 6.427, "H and Sn_d at 400 eV": 7.641, "H_h_GW and Sn_sv_GW at 900 eV": 8.02}, "error_in_%": {"H and Sn at 400 eV": -20.0, "H and Sn_d at 400 eV": -4.9, "H_h_GW and Sn_sv_GW at 900 eV": -0.2}}, {"distance_Å": 1.1, "all_electrons_eV": 3.65, "VASP_eV": {"H and Sn at 400 eV": 2.889, "H and Sn_d at 400 eV": 3.36, "H_h_GW and Sn_sv_GW at 900 eV": 3.633}, "error_in_%": {"H and Sn at 400 eV": -20.9, "H and Sn_d at 400 eV": -8.0, "H_h_GW and Sn_sv_GW at 900 eV": -0.5}}, {"distance_Å": 1.2, "all_electrons_eV": 0.757, "VASP_eV": {"H and Sn at 400 eV": 0.425, "H and Sn_d at 400 eV": 0.618, "H_h_GW and Sn_sv_GW at 900 eV": 0.752}}, {"distance_Å": 1.3, "all_electrons_eV": -1.125, "VASP_eV": {"H and Sn at 400 eV": -1.241, "H and Sn_d at 400 eV": -1.166, "H_h_GW and Sn_sv_GW at 900 eV": -1.125}}, {"distance_Å": 1.4, "all_electrons_eV": -2.317, "VASP_eV": {"H and Sn at 400 eV": -2.331, "H and Sn_d at 400 eV": -2.317, "H_h_GW and Sn_sv_GW at 900 eV": -2.314}}, {"distance_Å": 1.5, "all_electrons_eV": -3.039, "VASP_eV": {"H and Sn at 400 eV": -3.013, "H and Sn_d at 400 eV": -3.029, "H_h_GW and Sn_sv_GW at 900 eV": -3.035}}]}, "run_times": ["a free atom's levels in PySCF, in r²SCAN and then Hartree–Fock, to choose its frozen core, 2 runs (1 atoms): 2 to 9 s each on 16 vCPUs (AMD EPYC).", "all-electron runs of a free atom in PySCF: a search of its configurations in r²SCAN, and then LDA, PBE0, ωB97M-V, Hartree–Fock, MP2 and CCSD(T), 2 runs (1 atoms): 9 to 44 s each on 16 vCPUs (AMD EPYC).", "all-electron runs of the pair at each distance in PySCF: a search of its configurations in r²SCAN, and then LDA, PBE0, ωB97M-V, Hartree–Fock, MP2 and CCSD(T) (2 atoms): 700 s on 32 vCPUs (AMD EPYC).", "a search of the pair's configurations, in all-electron Hartree–Fock in PySCF (2 atoms): 117 s on 16 vCPUs (AMD EPYC).", "all-electron r²SCAN single points without spin in PySCF, of the pair and its atoms (2 atoms): 33 s on 16 vCPUs (AMD EPYC)."]}